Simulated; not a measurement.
{"material": "amorphous Al₂Ba₂O₅ on Ge", "family": "amorphous insulators on silicon, germanium and other cubic channels", "design": {"channel": "Ge", "host": "Ba", "guest": "Al", "share": 0.5, "nitrogen": 0}, "what": "band alignment of amorphous Al₂Ba₂O₅ and Ge(001), as the mean of 10 stacks", "method": "A stack is periodic, with two abrupt interfaces on Ge(001), and has no native oxide, interlayer or hydrogen. No fixed charge is added. The insulator has just enough extra anions to take the electrons of the faces' cut bonds. The insulator was melted and quenched between the faces by the learned potential PET-MAD, with every mass set to 25 u, under restraints that keep the channel whole, its back bonds free of anions, the anions apart and the film unpolarised. Then r²SCAN relaxed it for up to about eight steps at one k-point, with the channel's inner planes held, and lined up the two sides by the potentials at their atoms. The insulator's edges are medians over 6 cells of the glass alone, which PET-MAD quenched and r²SCAN relaxed. They are from PBE0 with 1/ε∞ of exact exchange, in one snapshot of PET-MAD's zero-point and 300 K vibrations. The channel's edges are HSE06's at r²SCAN's lattice, with the valence edge raised as spin–orbit coupling raises r²SCAN's. The code is our DFT code, but for the channel's lattice and spin–orbit shift and the glass's ε∞, which are VASP's. VASP is version 6.6.1, in our patched build r9 for the channel, and our patched build r10 for the permittivity. Stacks and cells of the glass are tested by their structures, with limits of our own, and those that fail are left out of the means. A stack fails if no chain of bonds leads through its insulator, if it holds a molecule of N₂, or if it partly crystallised. A cell of the glass fails for either of the last two reasons, and also counts as partly crystallised if neighbouring cations' bond-order vectors q₆ overlap by over 0.5 on average. One with a bond between two anions is also run in r²SCAN on 2×2×2 k-points, and fails unless it has a gap of at least 0.5 eV there. Any that fail several tests are counted under only one. The method's own check against measurements was made without these tests. PET-MAD gives forces in two ways, as the gradient of its energy and by a quicker direct prediction, which needn't agree with it. The glass alone was quenched with the gradient. The stacks, and the glasses in the method's own check against measurements, were quenched with the direct forces. On average, the middles of the stacks' films are 89% as dense as the glass. In 3 of the 10 stacks that count, the potential bends inside the channel as if that had lost electrons to the film. The optical permittivity is from r²SCAN in VASP.", "check_against_measurements": {"summary": "This method failed its check, against internal photoemission from one group on 12 channels and photoemission from seven groups on silicon. Between channels, a change in the insulator's conduction edge over the channel's valence edge was 0.68 eV off (root mean square), where 0.5 was allowed and predicting no change gives 0.70. A change of insulator was 0.69 eV off for electrons, against 0.64, and 0.87 for holes, against 0.92. Without silica, both were about twice as far off as predicting no change. Against internal photoemission, the conduction edges of insulators other than silica lay 0.5 eV too low on silicon, on average, and 0.5 eV too high on germanium. Barriers for holes were 0.7 eV too high on average, and Al₂O₃'s and HfO₂'s on silicon 0.9 to 2.3 eV too high. Nine of the alloy channels weren't compared, SiGe among them. The channel's gap, which the barrier for electrons subtracts, is unchecked, as are the density, the permittivity and the bonds.", "properties": {}}, "caveats": ["The potential feels no long-range field, and it sets where the ions near the interface end up, and so the interface's dipole. Melting eight pairs again in r²SCAN moved their mean barriers by up to 0.7 eV, and the standard errors leave that out.", "A stack has a gap if r²SCAN gives it over 0.3 eV at its one k-point. The others are averaged in, and the mean is unsound if they are the majority.", "By our own rule, a cell is partly crystallised if its cations' strongest Bragg peak is over half a perfect crystal's. Glassy ones have 0.15 to 0.4 of it, and some lie between.", "The hybrid's gaps of these glasses can miss those of real films by about 2 eV either way. Silica's is 9.9 eV against a measured 8.9 (Afanas'ev and Stesmans, 2000)."], "against_photoemission": "This very pair wasn't compared. In the check's Al₂O₃ on Ge, the insulator's conduction edge over the channel's valence edge is 0.58 eV above one group's measured value, and the barrier for holes is 0.48 eV above what follows from that group's gap of the insulator. This design may miss by another amount.", "percent_of_stacks_with_a_gap": 70.0, "channel_gap_ev": 0.618, "values": {"electron_barrier_ev": 2.603, "hole_barrier_ev": 2.345, "insulator_gap_ev": 5.566, "density_g_cm3": 4.263, "optical_permittivity": 2.956}, "standard_errors_of_sampling": {"electron_barrier_ev": 0.188, "hole_barrier_ev": 0.144, "insulator_gap_ev": 0.15, "density_g_cm3": 0.047, "optical_permittivity": 0.026}, "standard_deviation_between_stacks_ev": 0.399, "with_the_glass_edges_from": {"r2scan": {"electron_barrier_ev": 1.945, "hole_barrier_ev": 0.872}, "hse06": {"electron_barrier_ev": 2.111, "hole_barrier_ev": 1.601}, "dielectric_dependent_pbe0_at_rest": {"electron_barrier_ev": 2.67, "hole_barrier_ev": 2.531}}, "tests_of_the_structures": {"stacks": {"calculated": 10, "passed": 10}, "cells_of_the_glass": {"calculated": 6, "passed": 6}}, "definitions": "The barrier for holes is the channel's valence edge less the insulator's, and that for electrons is the insulator's conduction edge less the channel's. By our own rule, the glass's valence edge passes over one filled level for every 20 anions, which in oxides usually puts it 0.2 to 0.7 eV under the highest, and with nitrogen can put it further. Its conduction edge passes over up to as many empty levels that are spread over fewer than ten atoms.", "run_times": ["r²SCAN and HSE06 on the channel's crystal in our DFT code (8 atoms): 44 s on 16 vCPUs (Intel Xeon).", "melt and quench of the insulator on the channel with PET-MAD, 10 runs (230 atoms): 974 to 2,464 s each on 16 vCPUs (AMD EPYC).", "r²SCAN relaxation of the stack in our DFT code, 10 runs (230 atoms): 240 to 545 s each on 16 vCPUs (AMD EPYC, Intel Xeon).", "melt, quench and vibrations of the glass with PET-MAD, on its energy's gradient, 6 runs (108 atoms): 2,000 to 3,455 s each on 4 vCPUs (AMD EPYC, Intel Xeon).", "r²SCAN relaxation of the glass in our DFT code, 6 runs (108 atoms): 243 to 555 s each on 16 vCPUs (AMD EPYC, Intel Xeon).", "levels of the glass in our DFT code, once with HSE06 and twice with dielectric-dependent PBE0, 6 runs (108 atoms): 201 to 757 s each on 16 vCPUs (AMD EPYC, Intel Xeon)."]}